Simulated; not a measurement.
{"formula": "Bi2MgMnO6", "space_group": "R3", "property": "phonon spectrum", "method": {"name": "harmonic phonons by finite displacements in r²SCAN+U", "program": "The DFT code for the forces and phonopy 4.13 for the dynamical matrices, with our own scripts for the force constants, their interpolation and the sums", "known_error": "In our tests of r²SCAN on magnetic insulators, mostly with a U, the highest optical frequency at Γ, without any longitudinal shift, was typically 1% from the measured one and at worst 35% (17 crystals), and the entropy, which lacks the spins' part, up to 22% too low (4). Those tests had phonopy's usual interpolation, and not this one, which hasn't been tested against measurement. It's least sure for the softest sound waves, which it can make too stiff or too soft, and so for the displacements, above all in layers, chains or molecules."}, "notes": ["The force constants are from frozen waves at 8 distinct wavevectors, on a superlattice that is at least 11 Å across.", "Its magnetic state has less symmetry than its space group, as has any distortion that comes with it, which can split modes, and where it makes two kinds of one named point, the softer is listed.", "The LO–TO splitting is from Born charges and ε∞ found by perturbation theory with PBEsol+U, on the crystal as relaxed in PBEsol+U, with a U of 3.9 eV on Mn, so the longitudinal modes and the highest frequency are less sure than the rest.", "The optical frequencies at Γ are without the shift of the longitudinal modes.", "The sums over the modes are given whether or not the crystal survives to each temperature, and leave out anharmonicity, thermal expansion and the spins' part.", "An instability between the calculated wavevectors could be missed, as could a weak one to a uniform strain.", "The Debye temperature is that of a Debye spectrum with the same mean frequency, and can lie far from the usual one, which rests on the sound waves.", "Wavevectors q are in the reciprocal axes of the conventional cell.", "The vibrations are calculated without spin–orbit coupling, which can shift them with such heavy atoms.", "The remaining notes are on the crystal's structure and ground state.", "In our tests on oxides, the gap in r²SCAN with a U missed measured ones by 0.5 eV on average, and was about as often too wide as too narrow.", "r²SCAN+U can choose the wrong magnetic order, or give one to a crystal that really has none."], "values": {"has_imaginary_modes": false, "highest_frequency_cm-1": 684, "optical_frequencies_at_gamma_cm-1": [80, 80, 116, 137, 137, 159, 245, 245, 252, 317, 332, 332, 338, 350, 350, 392, 392, 408, 408, 425, 457, 505, 505, 561, 567, 568, 682], "highest_longitudinal_frequency_at_gamma_cm-1": 683, "frequencies_at_zone_boundary_cm-1": {"q = (0, 1/2, 1)": [54, 67, 72, 77, 102, 111, 163, 182, 202, 244, 252, 285, 291, 308, 314, 342, 348, 362, 380, 395, 421, 429, 479, 496, 518, 551, 561, 582, 612, 663], "q = (1/2, 0, 1/2)": [63, 66, 77, 83, 88, 97, 159, 180, 204, 235, 262, 282, 314, 321, 329, 332, 334, 353, 372, 394, 411, 426, 465, 503, 505, 526, 556, 566, 658, 677], "q = (0, 0, 3/2)": [66, 66, 76, 77, 96, 112, 196, 196, 211, 211, 260, 267, 309, 323, 323, 323, 356, 356, 394, 395, 419, 419, 485, 490, 490, 520, 568, 568, 651, 679]}, "dispersion_cm-1": {"(ζ, 0, 0)": {"ζ = 0": [0, 0, 0, 80, 91, 116, 137, 159, 209, 245, 246, 252, 317, 332, 338, 348, 350, 374, 392, 394, 408, 425, 457, 465, 505, 518, 561, 567, 631, 682], "ζ = 3/4*": [61, 64, 77, 85, 98, 105, 178, 185, 219, 244, 250, 259, 299, 322, 326, 336, 353, 366, 385, 395, 407, 418, 474, 489, 511, 531, 560, 570, 639, 675], "ζ = 3/2": [54, 67, 72, 77, 102, 111, 163, 182, 202, 244, 252, 285, 291, 308, 314, 342, 348, 362, 380, 395, 421, 429, 479, 496, 518, 551, 561, 582, 612, 663]}, "(ζ, ζ, 0)": {"ζ = 0": [0, 0, 0, 80, 91, 116, 137, 159, 209, 245, 246, 252, 317, 332, 338, 348, 350, 374, 392, 394, 408, 425, 457, 465, 505, 518, 561, 567, 631, 682], "ζ = 1/3*": [57, 71, 83, 85, 92, 102, 181, 206, 223, 229, 233, 277, 298, 315, 326, 334, 345, 362, 389, 392, 410, 425, 460, 499, 524, 540, 556, 565, 640, 666], "ζ = 1/2": [54, 67, 72, 77, 102, 111, 163, 182, 202, 244, 252, 285, 291, 308, 314, 342, 348, 362, 380, 395, 421, 429, 479, 496, 518, 551, 561, 582, 612, 663]}, "(0, 0, ζ)": {"ζ = 0": [0, 0, 0, 80, 80, 116, 137, 137, 217, 245, 245, 252, 321, 332, 332, 350, 350, 380, 392, 392, 408, 408, 451, 496, 505, 505, 567, 568, 618, 683], "ζ = 3/4*": [42, 44, 79, 81, 86, 111, 151, 164, 231, 234, 241, 256, 317, 329, 329, 348, 358, 359, 391, 393, 407, 417, 468, 498, 500, 508, 562, 571, 632, 684], "ζ = 3/2": [66, 66, 76, 77, 96, 112, 196, 196, 211, 211, 260, 267, 309, 323, 323, 323, 356, 356, 394, 395, 419, 419, 485, 490, 490, 520, 568, 568, 651, 679]}}, "density_of_states": {"bin_width_cm-1": 40, "percent_of_modes": [0, 10, 10, 1, 5, 7, 6, 6, 12, 9, 7, 3, 6, 6, 5, 2, 4, 1]}, "mean_frequency_cm-1": 328, "mean_frequency_by_element_cm-1": {"Bi": 97, "Mg": 334, "Mn": 341, "O": 403}, "debye_temperature_of_the_mean_frequency_K": 630, "widest_gap_cm-1": 29, "branch_groups": [{"branches": 6, "range_cm-1": [0, 116], "kinetic_energy_percent": {"Bi": 90}}, {"branches": 16, "range_cm-1": [136, 430], "kinetic_energy_percent": {"O": 66, "Mg": 17, "Mn": 14}}, {"branches": 6, "range_cm-1": [451, 583], "kinetic_energy_percent": {"O": 88}}, {"branches": 2, "range_cm-1": [612, 684], "kinetic_energy_percent": {"O": 91}}], "zero_point_energy_meV_per_atom": 61.1, "vibrational_free_energy_meV_per_atom": {"50 K": 61, "100 K": 59, "200 K": 48, "298 K": 30, "600 K": -64, "1000 K": -243}, "vibrational_entropy_J_per_K_mol_atoms": {"50 K": 2.1, "100 K": 6.1, "200 K": 14.4, "298 K": 21.5, "600 K": 36.8, "1000 K": 49.0}, "isochoric_heat_capacity_J_per_K_mol_atoms": {"50 K": 3.7, "100 K": 8.3, "200 K": 15.9, "298 K": 19.7, "600 K": 23.4, "1000 K": 24.4}, "isochoric_specific_heat_at_298_K_J_per_g_K": 0.333, "mean_on_site_force_constant_N_per_m": {"Bi": 168, "Mg": 170, "Mn": 444, "O": 173}, "rms_displacement_along_one_axis_at_298_K_Å": {"Bi": 0.079, "Mg": 0.073, "Mn": 0.059, "O": 0.083}, "rms_displacement_along_one_axis_at_0_K_Å": {"Bi": 0.032, "Mg": 0.048, "Mn": 0.034, "O": 0.057}, "rms_displacement_by_axis_at_298_K_Å": {"Bi": {"c": 0.071, "perpendicular to c": 0.082}, "Mg": {"c": 0.073, "perpendicular to c": 0.073}, "Mn": {"c": 0.06, "perpendicular to c": 0.059}, "O": {"c": 0.081, "perpendicular to c": 0.084}}}, "structure": {"cell": {"a": 5.511, "c": 13.634}, "sites": [["Bi", "3a", 0, 0, 0], ["Bi", "3a", 0, 0, 0.4987], ["Mg", "3a", 0, 0, 0.225], ["Mn", "3a", 0, 0, 0.7172], ["O", "9b", 0.1075, 0.773, 0.789], ["O", "9b", 0.1162, 0.3635, 0.2947]], "relaxed_in": "r²SCAN+U (U = 1.7 eV on Mn)", "starting_structure": "a calculated one, made by putting other elements into a structure from the Materials Project or the Crystallography Open Database and relaxing it with the learned potential PET-OMat"}, "ground_state": {"method": "r²SCAN+U", "program": "dft", "energy_above_hull_meV_per_atom": 11, "magnetic_order": "antiferromagnetic"}, "notes_on_the_results": {"notes": ["For the interpolation, each force constant, apart from the dipoles' part, which is summed by Ewald's method, is shared among its pair's periodic images, with weights that fall as the seventh power of their distance, and the shares are then adjusted to meet Born and Huang's conditions of rotational invariance and zero stress. That leaves the modes at the superlattice's own wavevectors as they were calculated.", "The zone's boundary is listed only where a wave doubles the cell. The softest mode there has 97% of its kinetic energy on Bi, and moves the atoms mostly perpendicular to c. Bi moves furthest.", "The forces are those of its calculated antiferromagnetic order at 0 K.", "The dispersion's lines are in the reciprocal axes of the conventional cell, and run from Γ up to the wave that doubles the primitive cell. A point with * is interpolated, which is least sure for the lowest branches, and can make a real mode imaginary, or an imaginary one real. At ζ = 0 the longitudinal modes have their shift for that direction. The moments make some equivalent directions unlike. Each line is only one of those, and its indices don't say which."]}, "run_times": {"this_property": ["r²SCAN+U single point, 280 runs (spin-polarised): from 11 s (20 atoms, 108 k-points) to 53 s (40 atoms, 54 k-points) on 16 vCPUs, summing to 2.7 h.", "PBEsol+U single point (20 atoms, 36 k-points, spin-polarised): 27 s on 4 vCPUs (AMD EPYC).", "PBEsol+U single point (20 atoms, 150 k-points, spin-polarised): 37 s on 16 vCPUs (AMD EPYC).", "PBEsol+U relaxation (20 atoms, 36 k-points, spin-polarised, 6 steps): 16 s on 16 vCPUs (AMD EPYC).", "PBEsol+U single point with band energies, 2 runs (20 atoms, 150 k-points, spin-polarised): 27 s (bands at 28 k-points) and 55 s (bands at 152 k-points) on 16 vCPUs (AMD EPYC).", "PBEsol+U DFPT permittivity and Born charges with their ground state (20 atoms, 64 k-points, further k-points of its own for the field's response, spin-polarised): 63 s on 16 vCPUs (AMD EPYC).", "phonopy, phonon spectrum and thermal properties from given force constants (10 atoms): 5 s on 4 vCPUs (Intel Xeon).", "phonopy, phonon spectrum and thermal properties from given force constants (10 atoms): 44 s on 1 vCPU (Intel Xeon).", "phonopy, phonon density of states from given force constants (10 atoms): 19 s on 1 vCPU (Intel Xeon).", "phonopy, phonon dispersion from given force constants (10 atoms): 1 s on 1 vCPU (Intel Xeon).", "Together these used 45 vCPU-hours."]}}